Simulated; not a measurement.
{"title": "Infrared bands before and after a step. Dissociative adsorption, on bare GaN(10-10): Hf(NMe₂)₄ dissociates at its bond to NMe₂", "sort": "dissociative adsorption", "process": "Steps of this sort occur in chemical vapour and atomic layer deposition. These molecules and this surface are one of many combinations that were calculated for comparison, and need not be a working process.", "equation": "Hf(NMe₂)₄ → Hf(NMe₂)₃* + NMe₂*", "notation": "A star marks what is bound to the surface. NMe₂ is dimethylamido.", "surface": "bare GaN(10-10)", "molecules": ["Hf(NMe₂)₄, tetrakis(dimethylamido)hafnium (TDMAH)"], "series": [{"series": "on several surfaces: Hf(NMe₂)₄ dissociates at its bond to NMe₂", "what_changes": "the surface", "here": "bare GaN(10-10)"}, {"series": "on bare GaN(10-10): M(NMe₂)₄ dissociates at its bond to NMe₂", "what_changes": "the central atom M", "here": "Hf"}, {"series": "on bare GaN(10-10): HfL₄ dissociates at its bond to L", "what_changes": "the ligand L", "here": "NMe₂"}], "method": {"structures": "The slab was cut from the bulk crystal, with 4 bilayers and a bare, relaxed back. The lowest 2 are held. The cell has r²SCAN+rVV10's own lattice constants. A learned potential (or in a few steps a rule) proposed the step's product, and r²SCAN+rVV10 in our DFT code relaxed it and the surface before the step. Lower forms may exist. The periodic cell is 10.85 by 10.35 Å at 118°, with about 10 Å of vacuum along z. For this record each method relaxed all but the 48 held atoms again, in that same cell, by our quasi-Newton optimiser on VASP's forces, to 0.015 eV/Å unless a doubt says otherwise.", "dft": "Plane-wave PAW DFT in VASP 6.6.1, with a cutoff of 520 eV, the Γ point alone, Gaussian smearing of 0.01 eV, a dipole correction, and no spin unless a note says so. A value is r²SCAN+rVV10's unless it names another method.", "vibrations": "Each method's force constants are from central differences of its forces, at ±0.03 Å, or ±0.015 Å for an H on C, N, O, F or another H. Only the atoms whose positions are listed move: the added and the reacting groups, some other groups whose bond to H the step stretches, shortens or turns, and some of the atoms that hold them. The others are held in place, and atoms that a translation of the slab relates share their constants.", "bands": "A band gathers nearby modes with one assignment, and gives their summed intensity and their mean wavenumber, weighted by the intensities of r²SCAN+rVV10's modes. Another method's modes, and those with every moving H replaced by D, are matched by overlap, and left out where that is poor. Modes under 300 cm⁻¹ aren't given, nor the slab's own, nor most that are dark because like groups move out of phase. A band's coupling is the kinetic energy that the held neighbours would have as free masses, as a share of its own. It's stated from 4%, where the band is less sure, and the band is left out from 8%, or from 30% for a ligand's own motion. Some that are given still lie among the slab's own phonons, and would mix with them.", "assignments": "Our code makes the assignments, by each bond's share of the potential energy and the bends' kinetic energies. Shares are rough for bends, and for bonds in a ring or a bridge, so a name with a share under half is unsure too. “On” lists a group's bonded neighbours, and a dash says nothing of a bond's order. Symmetric and antisymmetric compare a bridge's bonds to like atoms, and otherwise the like bonds of the atom that is named first. A skeletal bend changes the directions of the named atom's bonds to heavy atoms. Its share is scaled down above 1100 cm⁻¹, where such motion is mostly recoil. A force constant is the Cartesian one between the bond's two atoms, along the bond, and not a valence one.", "intensities": "An intensity is the usual double-harmonic one, per mole of cells, for only the named directions of the field. The normal one is from the slope of the whole cell's dipole, so it includes the slab's screening, and is that for a field in the vacuum. That slope is found from the forces in fields of ±0.1 V/Å. The in-plane one sums both directions, from PBEsol's Born charges by perturbation theory, with no dipole correction. These are rough on so few k-points, and what their sum misses zero by is taken off the slab's own heavy atoms. ", "anharmonicity": "“With anharmonicity” is an estimate for stretches of H, which takes each bond as a Morse oscillator whose exponent is from DFT's forces at ±0.06 Å, with one exponent for all of a carbon's H. It's rough for hydrogen-bonded groups."}, "known_errors": ["Against 31 measured bands of groups on semiconductors, r²SCAN+rVV10's wavenumbers (with anharmonicity for stretches of H, and otherwise harmonic) are a median 0.6% off, or 12 cm⁻¹, with 12 too high. 30 are within 6%, and the worst is 7% off. Of 23 differences of 20 cm⁻¹ or more between like bands, 23 have the right sign, and their median error is 30%. That passed our marks, which were a median of 2.5%, nine in ten within 6%, four signs in five, and differences to 50%.", "Intensities weren't checked on surfaces. In 21 measured bands of 8 small gases, r²SCAN+rVV10's are a median 18% off, and lie between 0.7 and 1.6 times the measured ones, which are themselves unsure by 10 to 20%.", "On 10 structures, letting one more shell of atoms move moved the bands above 1200 cm⁻¹ by a median of under 0.1% (at most 0.9%), and moved or split the lower ones by a median 0.7% (at most 7.4%). The former's intensities of over 10 km/mol changed by a median of under 1% (at most 87%).", "On 10 structures, a cutoff of 800 eV with finer grids (or on a metal a finer k-mesh and semicore shells) moved the bands above 1200 cm⁻¹ by a median 0.4% (at most 0.9%), and moved or split the lower ones by a median 0.2% (at most 2.1%). The former's intensities of over 10 km/mol changed by a median 3% (at most 25%).", "Wavenumbers are unscaled, and are for this one structure at rest, with its periodic images moving in phase. Overtones, Fermi resonances, line widths, temperature, other conformers and sites, and coupling to groups that are held are all left out."], "after_the_step": {"moving_atoms": "Ga₇HfC₈H₂₄N₆", "modes_given": "86 of 138", "bands": [{"assignment": "antisymmetric C–H stretch of CH₃ on N", "at": "C98 C100", "modes": 2, "harmonic_per_cm": {"r²SCAN+rVV10": 3137, "rev-vdW-DF2": 3052, "PBEsol": 3034}, "range_per_cm": [3130, 3148], "with_anharmonicity_per_cm": 3004, "harmonic_with_D_per_cm": 2321, "normal_intensity_km_per_mol": {"r²SCAN+rVV10": 0.1, "rev-vdW-DF2": 0.2, "PBEsol": 0.3}, "bond_Å": {"r²SCAN+rVV10": 1.088, "rev-vdW-DF2": 1.097, "PBEsol": 1.101}, "force_constant_eV_per_Å2": 30.8}, {"assignment": "C–H stretch of CH₃ on N", "at": "C109", "modes": 1, "harmonic_per_cm": {"r²SCAN+rVV10": 3092, "rev-vdW-DF2": 3011, "PBEsol": 3013}, "with_anharmonicity_per_cm": 2965, "harmonic_with_D_per_cm": 2284, "normal_intensity_km_per_mol": {"r²SCAN+rVV10": 0.0, "rev-vdW-DF2": 0.0, "PBEsol": 0.1}, "bond_Å": {"r²SCAN+rVV10": 1.092, "rev-vdW-DF2": 1.1, "PBEsol": 1.103}, "force_constant_eV_per_Å2": 29.7}, {"assignment": "antisymmetric C–H stretch of CH₃ on N", "at": "C98 C100 C107 C116 C118 C125 C127", "modes": 12, "harmonic_per_cm": {"r²SCAN+rVV10": 3006, "rev-vdW-DF2": 2924, "PBEsol": 2934}, "range_per_cm": [2987, 3073], "by_field_per_cm": {"normal": 3016, "in_plane": 3003}, "with_anharmonicity_per_cm": 2872, "harmonic_with_D_per_cm": 2225, "normal_intensity_km_per_mol": {"r²SCAN+rVV10": 79, "rev-vdW-DF2": 75, "PBEsol": 56}, "in_plane_intensity_km_per_mol": {"PBEsol": 320}, "bond_Å": {"r²SCAN+rVV10": 1.098, "rev-vdW-DF2": 1.106, "PBEsol": 1.109}, "force_constant_eV_per_Å2": 28.4}, {"assignment": "antisymmetric C–H stretch of CH₃ on N", "at": "C109", "share_percent": 55, "mixed_with": "symmetric C–H stretch of CH₃ on N (45%)", "modes": 1, "harmonic_per_cm": {"r²SCAN+rVV10": 2950, "rev-vdW-DF2": 2863, "PBEsol": 2877}, "with_anharmonicity_per_cm": 2819, "normal_intensity_km_per_mol": {"r²SCAN+rVV10": 0.1, "rev-vdW-DF2": 0.1, "PBEsol": 5.3}, "bond_Å": {"r²SCAN+rVV10": 1.103, "rev-vdW-DF2": 1.112, "PBEsol": 1.114}, "force_constant_eV_per_Å2": 26.7}, {"assignment": "symmetric C–H stretch of CH₃ on N", "at": "C98 C100 C107 C109 C116 C118 C125 C127", "modes": 8, "harmonic_per_cm": {"r²SCAN+rVV10": 2944, "rev-vdW-DF2": 2867, "PBEsol": 2872}, "range_per_cm": [2919, 2976], "by_field_per_cm": {"normal": 2939, "in_plane": 2948}, "with_anharmonicity_per_cm": 2812, "harmonic_with_D_per_cm": 2114, "normal_intensity_km_per_mol": {"r²SCAN+rVV10": 140, "rev-vdW-DF2": 130, "PBEsol": 130}, "in_plane_intensity_km_per_mol": {"PBEsol": 250}, "bond_Å": {"r²SCAN+rVV10": 1.1, "rev-vdW-DF2": 1.108, "PBEsol": 1.11}, "force_constant_eV_per_Å2": 27.9}, {"assignment": "antisymmetric deformation of CH₃ on N", "at": "C98 C100 C107 C109 C116 C118 C125 C127", "mixed_with": "umbrella of CH₃ on N (11%)", "modes": 17, "harmonic_per_cm": {"r²SCAN+rVV10": 1470, "rev-vdW-DF2": 1428, "PBEsol": 1406}, "range_per_cm": [1430, 1513], "by_field_per_cm": {"normal": 1496, "in_plane": 1468}, "harmonic_with_D_per_cm": 1061, "normal_intensity_km_per_mol": {"r²SCAN+rVV10": 20, "rev-vdW-DF2": 18, "PBEsol": 22}, "in_plane_intensity_km_per_mol": {"PBEsol": 240}}, {"assignment": "umbrella of CH₃ on N", "at": "C98 C100 C107 C109 C116 C118 C125 C127", "mixed_with": "antisymmetric deformation of CH₃ on N (8%)", "modes": 7, "harmonic_per_cm": {"r²SCAN+rVV10": 1426, "rev-vdW-DF2": 1388, "PBEsol": 1362}, "range_per_cm": [1410, 1454], "harmonic_with_D_per_cm": 1063, "normal_intensity_km_per_mol": {"r²SCAN+rVV10": 0.9, "rev-vdW-DF2": 1.0, "PBEsol": 1.6}, "in_plane_intensity_km_per_mol": {"PBEsol": 75}}, {"assignment": "rock of CH₃ on N", "at": "C98 C100 C107 C109 C116 C118 C125 C127", "share_percent": 67, "mixed_with": "antisymmetric deformation of CH₃ on N (13%)", "modes": 4, "harmonic_per_cm": {"r²SCAN+rVV10": 1261, "rev-vdW-DF2": 1223, "PBEsol": 1218}, "range_per_cm": [1229, 1272], "by_field_per_cm": {"normal": 1267, "in_plane": 1243}, "harmonic_with_D_per_cm": 1184, "normal_intensity_km_per_mol": {"r²SCAN+rVV10": 25, "rev-vdW-DF2": 24, "PBEsol": 28}, "in_plane_intensity_km_per_mol": {"PBEsol": 11}}, {"assignment": "rock of CH₃ on N", "at": "C98 C100 C107 C109 C116 C118 C125 C127", "share_percent": 73, "mixed_with": "antisymmetric N–C stretch of CH₃ on N (12%)", "modes": 10, "harmonic_per_cm": {"r²SCAN+rVV10": 1142, "rev-vdW-DF2": 1111, "PBEsol": 1111}, "range_per_cm": [1093, 1176], "by_field_per_cm": {"normal": 1171, "in_plane": 1137}, "harmonic_with_D_per_cm": 946, "normal_intensity_km_per_mol": {"r²SCAN+rVV10": 14, "rev-vdW-DF2": 11, "PBEsol": 4.9}, "in_plane_intensity_km_per_mol": {"PBEsol": 130}}, {"assignment": "antisymmetric N–C stretch of CH₃ on N", "at": "C98 C100 C125 C127", "share_percent": 51, "mixed_with": "rock of CH₃ on N (22%)", "modes": 2, "harmonic_per_cm": {"r²SCAN+rVV10": 1141, "rev-vdW-DF2": 1115, "PBEsol": 1140}, "range_per_cm": [1138, 1149], "normal_intensity_km_per_mol": {"r²SCAN+rVV10": 0.6, "rev-vdW-DF2": 0.5, "PBEsol": 0.4}, "in_plane_intensity_km_per_mol": {"PBEsol": 110}, "bond_Å": {"r²SCAN+rVV10": 1.468, "rev-vdW-DF2": 1.473, "PBEsol": 1.463}, "force_constant_eV_per_Å2": 18.4}, {"assignment": "rock of CH₃ on N", "at": "C107 C109", "modes": 1, "harmonic_per_cm": {"r²SCAN+rVV10": 1073, "rev-vdW-DF2": 1042, "PBEsol": 1032}, "harmonic_with_D_per_cm": 827, "normal_intensity_km_per_mol": {"r²SCAN+rVV10": 1.3, "rev-vdW-DF2": 1.1, "PBEsol": 0.2}}, {"assignment": "antisymmetric N–C stretch of CH₃ on N", "at": "C98 C100 C116 C118 C125 C127", "share_percent": 50, "mixed_with": "rock of CH₃ on N (31%)", "modes": 3, "harmonic_per_cm": {"r²SCAN+rVV10": 1054, "rev-vdW-DF2": 1025, "PBEsol": 1028}, "range_per_cm": [1048, 1060], "normal_intensity_km_per_mol": {"r²SCAN+rVV10": 0.2, "rev-vdW-DF2": 0.1, "PBEsol": 0.1}, "in_plane_intensity_km_per_mol": {"PBEsol": 24}, "bond_Å": {"r²SCAN+rVV10": 1.471, "rev-vdW-DF2": 1.476, "PBEsol": 1.465}, "force_constant_eV_per_Å2": 18.0}, {"assignment": "symmetric N–C stretch of CH₃ on N", "at": "C98 C100 C107 C109 C116 C118 C125 C127", "modes": 4, "harmonic_per_cm": {"r²SCAN+rVV10": 929, "rev-vdW-DF2": 906, "PBEsol": 929}, "range_per_cm": [902, 946], "by_field_per_cm": {"normal": 942, "in_plane": 921}, "harmonic_with_D_per_cm": 817, "normal_intensity_km_per_mol": {"r²SCAN+rVV10": 53, "rev-vdW-DF2": 50, "PBEsol": 47}, "in_plane_intensity_km_per_mol": {"PBEsol": 88}, "bond_Å": {"r²SCAN+rVV10": 1.467, "rev-vdW-DF2": 1.471, "PBEsol": 1.461}, "force_constant_eV_per_Å2": 18.3}, {"assignment": "antisymmetric Ga–N stretch of N on three Ga and Hf", "at": "N91", "share_percent": 58, "mixed_with": "symmetric Hf–N stretch of N on three Ga and Hf (36%)", "modes": 1, "harmonic_per_cm": {"r²SCAN+rVV10": 742, "rev-vdW-DF2": 721, "PBEsol": 722}, "harmonic_with_D_per_cm": 741, "normal_intensity_km_per_mol": {"r²SCAN+rVV10": 36, "rev-vdW-DF2": 32, "PBEsol": 31}, "in_plane_intensity_km_per_mol": {"PBEsol": 330}, "bond_Å": {"r²SCAN+rVV10": 1.938, "rev-vdW-DF2": 1.944, "PBEsol": 1.939}, "force_constant_eV_per_Å2": 8.2}, {"assignment": "antisymmetric Ga–N stretch of N on three Ga and Hf", "at": "N91 N93", "modes": 2, "harmonic_per_cm": {"r²SCAN+rVV10": 608, "rev-vdW-DF2": 589, "PBEsol": 590}, "range_per_cm": [599, 629], "by_field_per_cm": {"normal": 601, "in_plane": 608}, "harmonic_with_D_per_cm": 607, "normal_intensity_km_per_mol": {"r²SCAN+rVV10": 7.1, "rev-vdW-DF2": 7.7, "PBEsol": 6.0}, "in_plane_intensity_km_per_mol": {"PBEsol": 1800}, "bond_Å": {"r²SCAN+rVV10": 1.984, "rev-vdW-DF2": 1.991, "PBEsol": 1.984}, "force_constant_eV_per_Å2": 6.4}, {"assignment": "Ga–N stretch of N on three Ga and Hf", "at": "N91 N93", "share_percent": 65, "modes": 1, "harmonic_per_cm": {"r²SCAN+rVV10": 538, "rev-vdW-DF2": 518, "PBEsol": 519}, "harmonic_with_D_per_cm": 533, "normal_intensity_km_per_mol": {"r²SCAN+rVV10": 51, "rev-vdW-DF2": 39, "PBEsol": 44}, "in_plane_intensity_km_per_mol": {"PBEsol": 13}, "bond_Å": {"r²SCAN+rVV10": 1.988, "rev-vdW-DF2": 1.997, "PBEsol": 1.988}, "force_constant_eV_per_Å2": 6.4}, {"assignment": "skeletal bend at N on two C and two Ga", "at": "N99", "share_percent": 43, "mixed_with": "skeletal bend at Ga on four N (25%); rock of CH₃ on N (15%)", "modes": 1, "harmonic_per_cm": {"r²SCAN+rVV10": 515, "rev-vdW-DF2": 499, "PBEsol": 490}, "harmonic_with_D_per_cm": 437, "normal_intensity_km_per_mol": {"r²SCAN+rVV10": 0.5, "rev-vdW-DF2": 2.3, "PBEsol": 0.1}}, {"assignment": "Hf–N stretch of N on two C and Hf", "at": "N108", "share_percent": 39, "mixed_with": "rock of CH₃ on N (23%)", "modes": 1, "harmonic_per_cm": {"r²SCAN+rVV10": 513, "rev-vdW-DF2": 500, "PBEsol": 494}, "harmonic_with_D_per_cm": 456, "normal_intensity_km_per_mol": {"r²SCAN+rVV10": 19, "rev-vdW-DF2": 17, "PBEsol": 16}, "bond_Å": {"r²SCAN+rVV10": 2.067, "rev-vdW-DF2": 2.08, "PBEsol": 2.07}, "force_constant_eV_per_Å2": 14.5}, {"assignment": "antisymmetric Ga–N stretch of N on three Ga and Hf", "at": "N93", "share_percent": 26, "mixed_with": "skeletal bend at Ga on four N (16%)", "modes": 3, "harmonic_per_cm": {"r²SCAN+rVV10": 496, "rev-vdW-DF2": 479, "PBEsol": 478}, "range_per_cm": [487, 499], "by_field_per_cm": {"normal": 490, "in_plane": 496}, "harmonic_with_D_per_cm": 478, "normal_intensity_km_per_mol": {"r²SCAN+rVV10": 5.2, "rev-vdW-DF2": 3.9, "PBEsol": 4.2}, "in_plane_intensity_km_per_mol": {"PBEsol": 780}, "bond_Å": {"r²SCAN+rVV10": 2.036, "rev-vdW-DF2": 2.044, "PBEsol": 2.034}, "force_constant_eV_per_Å2": 3.6}, {"assignment": "skeletal bend at N on two C, Ga and Hf", "at": "N117", "share_percent": 36, "mixed_with": "skeletal bend at Ga on four N (23%)", "modes": 1, "harmonic_per_cm": {"r²SCAN+rVV10": 480, "rev-vdW-DF2": 467, "PBEsol": 457}, "harmonic_with_D_per_cm": 413, "normal_intensity_km_per_mol": {"r²SCAN+rVV10": 0.0, "rev-vdW-DF2": 0.4, "PBEsol": 0.2}, "in_plane_intensity_km_per_mol": {"PBEsol": 54}}, {"assignment": "symmetric Ga–N stretch of N on three Ga and Hf", "at": "N93", "share_percent": 39, "mixed_with": "skeletal bend at Ga on four N (17%)", "modes": 2, "harmonic_per_cm": {"r²SCAN+rVV10": 445, "rev-vdW-DF2": 429, "PBEsol": 429}, "range_per_cm": [441, 446], "harmonic_with_D_per_cm": 410, "normal_intensity_km_per_mol": {"r²SCAN+rVV10": 0.9, "rev-vdW-DF2": 1.2, "PBEsol": 0.8}, "in_plane_intensity_km_per_mol": {"PBEsol": 94}, "bond_Å": {"r²SCAN+rVV10": 2.002, "rev-vdW-DF2": 2.011, "PBEsol": 2.001}, "force_constant_eV_per_Å2": 5.6}, {"assignment": "skeletal bend at N on two C and two Ga", "at": "N99", "share_percent": 40, "mixed_with": "skeletal bend at Ga on four N (29%)", "modes": 1, "harmonic_per_cm": {"r²SCAN+rVV10": 417, "rev-vdW-DF2": 402, "PBEsol": 399}, "harmonic_with_D_per_cm": 363, "normal_intensity_km_per_mol": {"r²SCAN+rVV10": 0.0, "rev-vdW-DF2": 0.0, "PBEsol": 0.0}, "in_plane_intensity_km_per_mol": {"PBEsol": 120}}, {"assignment": "torsion of CH₃ on N", "at": "C107", "share_percent": 69, "modes": 1, "harmonic_per_cm": {"r²SCAN+rVV10": 384, "rev-vdW-DF2": 373, "PBEsol": 367}, "normal_intensity_km_per_mol": {"r²SCAN+rVV10": 0.0, "rev-vdW-DF2": 0.0, "PBEsol": 0.0}, "in_plane_intensity_km_per_mol": {"PBEsol": 20}, "lower_modes": "Most of the intensity with this assignment is in modes under 300 cm⁻¹, which aren't given, if all three directions of the field are summed."}], "strongest_left_out_for_their_coupling": ["skeletal bend at Ga on four N", "torsion of CH₃ on N"], "agreement": "rev-vdW-DF2's wavenumbers lie a mean 2.9% below r²SCAN+rVV10's, and it agrees on the order of 53 of 53 pairs of bands 20 to 200 cm⁻¹ apart. PBEsol's wavenumbers lie a mean 3.2% below r²SCAN+rVV10's, and it agrees on the order of 53 of 53 pairs of bands 20 to 200 cm⁻¹ apart.", "positions_Å": "Ga74 -4.97 9.11 13.06; Ga76 -2.15 10.64 12.80; Ga78 0.64 12.10 13.12; Ga85 -2.28 7.67 13.86; Ga86 -4.80 12.18 13.89; Ga87 0.62 9.19 13.94; Ga89 3.12 10.62 13.90; N91 -3.22 9.38 13.85; N93 -0.62 10.77 14.10; Hf97 -2.17 10.24 15.49; C98 1.58 10.61 16.50; N99 2.03 9.64 15.50; C100 2.64 8.52 16.24; H101 0.81 10.17 17.14; H102 2.43 10.91 17.14; H103 1.21 11.51 16.01; H104 3.55 8.86 16.75; H105 2.90 7.69 15.58; H106 1.96 8.15 17.01; C107 -1.09 11.90 17.59; N108 -1.71 10.58 17.47; C109 -1.90 10.01 18.78; H110 -0.10 11.85 18.07; H111 -0.93 12.35 16.60; H112 -1.71 12.60 18.17; H113 -2.40 9.04 18.71; H114 -2.52 10.65 19.43; H115 -0.94 9.86 19.30; C116 -3.97 12.71 16.53; N117 -4.05 11.51 15.68; C118 -5.03 10.60 16.31; H119 -3.21 13.41 16.16; H120 -3.72 12.44 17.56; H121 -4.93 13.25 16.52; H122 -5.21 9.72 15.69; H123 -4.67 10.27 17.30; H124 -5.99 11.12 16.47; C125 -0.86 7.43 16.48; N126 -2.07 7.98 15.85; C127 -3.26 7.39 16.48; H128 0.04 7.87 16.03; H129 -0.84 7.65 17.55; H130 -0.80 6.35 16.32; H131 -4.17 7.74 15.98; H132 -3.23 6.29 16.40; H133 -3.33 7.64 17.54"}, "difference_spectrum": {"about": "r²SCAN+rVV10's harmonic spectrum of the moving groups alone, after the step less before, for a field along the normal, with Gaussian lines 20 cm⁻¹ wide at half height. These are its largest peaks above 1000 cm⁻¹ that come from the bands given, each as the km/mol of one line of the same height. A band that only shifts makes a loss beside a gain, though one of the two can be too low or too weak to be listed. Gases aren't included. Nor are any groups that were held, whose intensities can change by as much or more, as an adsorbate screens or turns them.", "peaks": [{"per_cm": 3063, "gain": 19, "mostly": "antisymmetric C–H stretch of CH₃ on N"}, {"per_cm": 3015, "gain": 14, "mostly": "antisymmetric C–H stretch of CH₃ on N"}, {"per_cm": 2986, "gain": 46, "mostly": "antisymmetric C–H stretch of CH₃ on N"}, {"per_cm": 2958, "gain": 50, "mostly": "symmetric C–H stretch of CH₃ on N"}, {"per_cm": 2920, "gain": 72, "mostly": "symmetric C–H stretch of CH₃ on N"}, {"per_cm": 1509, "gain": 11, "mostly": "antisymmetric deformation of CH₃ on N"}, {"per_cm": 1466, "gain": 3.6, "mostly": "antisymmetric deformation of CH₃ on N"}, {"per_cm": 1272, "gain": 22, "mostly": "rock of CH₃ on N"}, {"per_cm": 1238, "gain": 2.7, "mostly": "rock of CH₃ on N"}, {"per_cm": 1171, "gain": 13, "mostly": "rock of CH₃ on N"}, {"per_cm": 1072, "gain": 1.3, "mostly": "rock of CH₃ on N"}]}, "notes": ["No bands were calculated before the step, where the reacting site has only bare atoms."], "run_times": ["r²SCAN+rVV10 relaxation in VASP, after a rough warm-up in PBEsol (133 atoms): 983 s on 32 vCPUs (AMD EPYC).", "r²SCAN+rVV10 force constants and dipole derivatives by finite differences in VASP, after a rough warm-up in PBEsol, 14 runs (133 atoms): 1,431 to 8,346 s each on 32 vCPUs (AMD EPYC, Intel Xeon).", "r²SCAN+rVV10 forces in two fields along the normal in VASP, after a rough warm-up in PBEsol (133 atoms): 984 s on 32 vCPUs (AMD EPYC).", "rev-vdW-DF2 relaxation in VASP, after a rough warm-up in PBEsol (133 atoms): 1,928 s on 16 vCPUs (AMD EPYC).", "rev-vdW-DF2 force constants and dipole derivatives by finite differences in VASP, after a rough warm-up in PBEsol, 7 runs (133 atoms): 5,478 to 14,086 s each on 16 vCPUs (AMD EPYC).", "rev-vdW-DF2 forces in two fields along the normal in VASP, after a rough warm-up in PBEsol (133 atoms): 1,402 s on 16 vCPUs (AMD EPYC).", "PBEsol relaxation in VASP, after a rough warm-up in PBEsol (133 atoms): 1,174 s on 16 vCPUs (Intel Xeon).", "PBEsol force constants and dipole derivatives by finite differences in VASP, after a rough warm-up in PBEsol, 7 runs (133 atoms): 5,015 to 7,600 s each on 16 vCPUs (AMD EPYC, Intel Xeon).", "PBEsol Born charges by perturbation theory in VASP, after a rough warm-up in PBEsol (133 atoms): 30,366 s on 16 vCPUs (AMD EPYC).", "PBEsol forces in two fields along the normal in VASP, after a rough warm-up in PBEsol (133 atoms): 793 s on 16 vCPUs (AMD EPYC)."]}